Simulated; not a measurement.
{"formula": "Ba(O2)2", "space_group": "C2/c", "property": "electric field gradients and quadrupole couplings", "method": {"name": "r²SCAN", "program": "dft", "known_error": "In our tests on 74 crystals, none a known magnet or with a U, 83 quadrupole couplings lay typically 10% from the measured ones, but small ones can be far off, and in four salts with nearly degenerate d orbitals Fe's Mössbauer splittings were mostly 1.6 to 3 times too large."}, "notes": ["The gradients are for atoms at rest. Vzz is the tensor's principal value of largest size. A coupling is the size of eQVzz/h, for the isotope's tabulated quadrupole moment Q (Stone, IAEA, INDC(NDS)-0833, 2021). A site's number counts its element's sites in the structure's order.", "The gradients are those of the magnetic state, whose order, uneven filling of the orbitals or slight distortion can give a site a gradient or an asymmetry that the structure's symmetry forbids. Where it makes a site's atoms differ, the largest is given. An NQR line leaves out the hyperfine field of that order, which would split it.", "The remaining notes are on the crystal's structure and ground state.", "r²SCAN can give a metal moments that are too large, or that the real one lacks, and can choose the wrong order."], "caution": "Some of these results are doubtful; see the notes after them.", "structure": {"cell": {"a": 5.11, "b": 8.391, "c": 6.743, "beta": 91.84}, "sites": [["Ba", "4e", 0, 0.149, 0.25], ["O", "8f", 0.0636, 0.1685, 0.6617], ["O", "8f", 0.0909, 0.4587, 0.042]], "relaxed_in": "r²SCAN", "starting_structure": "a calculated one from the Alexandria database"}, "values": {"sites": {"Ba": {"Vzz_1e21_V_per_m2": -6.68, "asymmetry": 0.91, "isotope": "137Ba", "quadrupole_coupling_size_MHz": 38.1, "highest_NQR_line_MHz": 21.5}, "O1": {"Vzz_1e21_V_per_m2": 25.3, "asymmetry": 0.29, "Vzz_axis": "towards a neighbouring O", "isotope": "17O", "quadrupole_coupling_size_MHz": 15.6, "highest_NQR_line_MHz": 4.61}, "O2": {"Vzz_1e21_V_per_m2": 19.6, "asymmetry": 0.41, "Vzz_axis": "towards a neighbouring O", "isotope": "17O", "quadrupole_coupling_size_MHz": 12.1, "highest_NQR_line_MHz": 3.52}}}, "ground_state": {"method": "r²SCAN", "program": "dft", "energy_above_hull_meV_per_atom": 58, "magnetic_order": "ferromagnetic", "kind_of_order_is_decided_in_this_method": false}, "notes_on_the_results": {"notes": ["By Löwdin's projections, O1's p orbital along the axis of Vzz holds 1.08 electrons, and the two across it 1.72 each on average; O2's p orbital along the axis of Vzz holds 1.12 electrons, and the two across it 1.61 each on average. These counts move charge from anions to cations, so they compare only between sites with like neighbours, and to about 0.03 electron. They can explain a change of tens of percent in a gradient, but no smaller one.", "At Ba, a coarser mesh of k-points may change the gradient by up to a quarter, or by 0.04 × 10²¹ V/m² where it is small.", "Where the asymmetry is near 1, Vzz's sign and axis say little.", "The remaining notes are on the crystal's structure and ground state.", "The magnetic order is undecided, since the lowest states are too close to rank with confidence.", "The crystal's O₂ or O₃ groups have unpaired electrons, which r²SCAN spreads into a band. The superoxides of K, Rb and Cs are really insulators (Kováčik et al., 2012, arXiv:1206.1423), and this crystal may well be one too."]}, "run_times": {"this_property": ["r²SCAN single point with electric field gradients, 2 runs (10 atoms, spin-polarised): 87 s (1,280 k-points) and 4.1 min (2,800 k-points) on 16 vCPUs (Intel Xeon).", "r²SCAN single point (10 atoms, 600 k-points, spin-polarised): 30 s on 16 vCPUs (AMD EPYC).", "Together these used 97 vCPU-minutes."]}}